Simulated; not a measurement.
{"formula": "Ti2V4Zn3N3", "space_group": "C2/c", "property": "plasma frequency and Fermi velocity", "method": {"name": "r²SCAN", "program": "The DFT code and BoltzTraP2 26.3.1", "known_error": "In our tests on 28 metals, its plasma frequencies missed the measured ones by 13% in the median and were mostly too high, most of all in the magnets Fe and FeSn, at 1.7 and 2.6 times the measured."}, "notes": ["BoltzTraP2 interpolated the bands from 1587 irreducible k-points. The sums over the Fermi surface are at 300 K, without spin–orbit coupling. The plasma frequency is Drude's, unscreened. All electrons are taken to have one mean free path λ, which isn't calculated. Correlations that make electrons heavier are left out."], "values": {"plasma_frequency_eV": 2.1, "rms_fermi_velocity_1e5_m_per_s": 1.93, "resistivity_times_mean_free_path_1e-16_ohm_m2": 23.4, "lowest_plasma_frequency_eV": 1.98, "highest_plasma_frequency_eV": 2.2, "resistivity_times_mean_free_path_along_best_axis_1e-16_ohm_m2": 22.0, "resistivity_times_mean_free_path_along_worst_axis_1e-16_ohm_m2": 25.5}, "structure": {"cell": {"a": 8.731, "b": 5.048, "c": 13.203, "beta": 102.68}, "sites": [["Ti", "8f", 0.0477, 0.0817, 0.8978], ["V", "8f", 0.1085, 0.4136, 0.0776], ["V", "8f", 0.2263, 0.4179, 0.4225], ["Zn", "4e", 0, 0.4746, 0.25], ["Zn", "8f", 0.2215, 0.1381, 0.2504], ["N", "4c", 0.25, 0.25, 0], ["N", "8f", 0.0809, 0.2426, 0.5]], "relaxed_in": "r²SCAN", "starting_structure": "a calculated one from the Open Quantum Materials Database"}, "ground_state": {"method": "r²SCAN", "program": "dft", "energy_above_hull_meV_per_atom": 75, "magnetic_order": "none"}, "notes_on_the_results": {"notes": ["The plasma frequency is 2.20 eV at 15° from [10−1], 2.11 along b and 1.98 at 9° from [101], with a root mean square of 2.10. On their own k-mesh, these sums have 0.53 states per eV and atom at the Fermi level.", "The resistivity times λ is 22.0 × 10⁻¹⁶ Ω m² at 18° from [10−1], 23.1 along b and 25.5 at 6° from [101], with a harmonic mean of 23.4."]}, "run_times": {"this_property": ["r²SCAN single point with band energies, 8 runs (24 atoms, 192 k-points): from 46 s (bands at 70 k-points) to 2.5 min (bands at 320 k-points) on 16 vCPUs (Intel Xeon), summing to 13 min.", "BoltzTraP2, band interpolation and Boltzmann transport, 4 runs (24 atoms, 10 bands): from 3 s (219 irreducible k-points) to 12 s (1,587 irreducible k-points) on 4 vCPUs (AMD EPYC), summing to 23 s.", "Together these used 3.5 vCPU-hours."]}}